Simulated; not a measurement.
{"material": "Pm-3m FeRh(110) on Fm-3m Co₂MnSn(110)", "family": "joints between two conductors", "design": {"substrate": "Co2MnSn", "film": "FeRh", "fit": 1}, "method": "One abrupt interface between two stoichiometric slabs in vacuum, at 0 K, with the film strained to the substrate. Indices are on the axes of each space group's standard setting. Each crystal was relaxed beforehand in r²SCAN+rVV10 in VASP. The learned potential PET-MAD ranked its faces and endings, and with D3 chose the arrangement, and but for magnetic metals and some other magnets set the film's thinning and inner displacements and each slab's far face, which DFT holds as they are. r²SCAN+rVV10 in our DFT code (PAW, 480 eV, dipole correction) relaxed up to 6 Å on each side of the interface, and the same atoms of each slab alone, for up to three pairs of endings. The values are those of the pair with the highest work of separation less the cost of its two cuts, which is the potential's less what the bare slabs gain in DFT.", "check_against_measurements": {"summary": "The works were compared with published values for 30 pairs. The 6 pairs of solid elements, whose values rest on estimated surface energies, were 0.27 J/m² off (root mean square), but the 24 of a metal on a carbide, nitride or boride, mostly measured as liquid drops and then raised by 28% (the median by which the solid metals' calculated surface energies exceed their liquids' measured surface tensions), were 1.3 J/m² too high on average, and their differences hardly beat predicting none (1.15 against 1.26 J/m²). The work functions of 41 faces, nearly all of elements, were 0.31 eV off, and 0.11 eV too low on average. Works between other compounds, and the distance, are unchecked. About a fifth of the library was added after this comparison: most of its magnets, ordered alloys and semimetals, every crystal of over 24 atoms, and those with Pr, Nd or a noble gas.", "properties": {"work of separation": {"bar": "missed, with an error in a change of 1.18 J/m², against a bar of 0.45 and 1.44 for predicting no change", "least_change_taken_as_resolved": "1.45 J/m²"}, "contact potential": {"bar": "missed, with an error in a change of 0.41 eV, against a bar of 0.30 and 0.82 for predicting no change", "least_change_taken_as_resolved": "0.45 eV"}}}, "warnings": ["r²SCAN often makes a magnetic metal's moments too large, as it may Co₂MnSn's.", "r²SCAN often makes a magnetic metal's moments too large, as it may FeRh's.", "Only one relative direction of the two magnets' spins was tried, with their net moments parallel.", "Nothing tests whether the two crystals would react, or whether this interface could be grown. Other faces, endings or oxygen contents can give very different values."], "substrate": {"formula": "Co2MnSn", "space_group": "Fm-3m", "lattice_lengths_A": [5.935, 5.935, 5.935], "face": "(110)", "cells_in_the_ending": 1, "outer_planes_before_relaxing": "Co₂MnSn, Co₂MnSn at 2.1 Å", "bare_work_function_eV": 4.56}, "film": {"formula": "FeRh", "space_group": "Pm-3m", "lattice_lengths_A": [2.984, 2.984, 2.984], "face": "(110)", "cells_in_the_ending": 1, "outer_planes_before_relaxing": "FeRh, FeRh at 2.1 Å", "note": "The lattice lengths are the unstrained crystal's, and the bare levels the strained film's.", "bare_work_function_eV": 4.89}, "fit": "2 cells of FeRh(110) on 1 of Co₂MnSn(110), with [1-10] along [1-10], in 24.9 Å² and 48 atoms; the film is strained by −0.6% and −0.6% in the plane and +0.6% along its normal", "values": {"work_of_separation_J_per_m2": 4.0, "shortest_distance_across_A": 2.59, "contact_potential_eV": 0.33}, "standard_errors": {}, "definitions": {"work_of_separation_J_per_m2": "The energy to part the interface into two relaxed slabs, with the film still strained.", "shortest_distance_across_A": "The shortest distance between an atom of the substrate and one of the film.", "contact_potential_eV": "The film's work function less the substrate's, on the bare faces that join."}, "search": ["the learned potential PET-MAD, with D3's dispersion, relaxed 32 placings, and has a work of separation of 4.54 J/m² for this one", "Co₂MnSn ends, before relaxing and in one cell of its face, in Co₂MnSn, Co₂MnSn at 2.1 Å", "FeRh ends, before relaxing and in one cell of its face, in FeRh, FeRh at 2.1 Å", "the potential has no spin, and was given Ni in place of Co, Cr in place of Mn and V in place of Fe", "in the search, magnetic Co₂MnSn kept its bulk's structure throughout", "in the search, magnetic FeRh kept its bulk's structure throughout"], "other_endings": [], "bonding": "shortest distance across 2.59 Å (Fe–Co, the film's atom first); contacts within 1.17 times their covalent radii and 0.7 Å of both atoms' shortest: Fe–Co 8.0 per nm² at 2.59 Å, Rh–Co 16.1 per nm² at 2.61–2.67 Å, Fe–Mn 8.0 per nm² at 2.71 Å, Fe–Sn 8.0 per nm² at 2.76 Å, Rh–Sn 4.0 per nm² at 2.84 Å, Rh–Mn 4.0 per nm² at 2.84 Å", "magnetism": ["bulk Co₂MnSn is ferromagnetic, with 1.0 µB on Co and 3.4 µB on Mn and 5.2 µB for each formula unit, which came lowest from 10 collinear starts in VASP's r²SCAN before it was relaxed, by 96 meV for each magnetic atom; longer and non-collinear orders weren't tried, and the real crystal's may differ", "in our DFT code's spheres, which differ from VASP's, its magnetic atoms nearest the interface have 1.6 µB on Co and 3.5 µB on Mn, against 1.6 µB on Co and 3.6 µB on Mn at the bare face; inside the slab they have 1.1 µB on Co and 3.4 µB on Mn", "bulk FeRh is ferromagnetic, with 3.4 µB on Fe and 1.1 µB on Rh and 4.4 µB for each formula unit, which came lowest from 4 collinear starts in VASP's r²SCAN before it was relaxed, by 55 meV for each magnetic atom; longer and non-collinear orders weren't tried, and the real crystal's may differ", "in our DFT code's spheres, which differ from VASP's, its magnetic atoms nearest the interface have 3.3 µB on Fe, against 3.4 µB on Fe at the bare face; inside the slab they have 3.4 µB on Fe", "with spins started as in the bulk, the joined cell has 86.7 µB, and its parts 87.4"], "moments_of_the_structures_atoms_bohr_magnetons": [1.58, 1.58, 3.75, -0.06, 1.13, 1.13, 3.41, -0.05, 1.07, 1.07, 3.38, -0.06, 1.08, 1.08, 3.37, -0.05, 1.15, 1.15, 3.45, -0.06, 1.59, 1.59, 3.47, -0.05, 3.45, 1.01, 3.44, 1.09, 3.42, 1.1, 3.43, 1.11, 3.41, 1.08, 3.28, 0.99, 3.45, 1.02, 3.44, 1.09, 3.42, 1.1, 3.43, 1.1, 3.41, 1.08, 3.28, 1.06], "structure": {"cell_A": [[4.197, 0.0, 0.0], [0.0, 5.935, 0.0], [0.0, 0.0, 38.4]], "symbols": "Co Co Mn Sn Co Co Mn Sn Co Co Mn Sn Co Co Mn Sn Co Co Mn Sn Co Co Mn Sn Fe Rh Fe Rh Fe Rh Fe Rh Fe Rh Fe Rh Fe Rh Fe Rh Fe Rh Fe Rh Fe Rh Fe Rh", "substrate_atoms": 24, "positions_from_the_learned_potential_A": [[0.0, 4.45, 7.58], [0.0, 1.48, 7.58], [2.1, 2.97, 7.58], [2.1, 0.0, 7.58], [2.1, 1.48, 9.68], [2.1, 4.45, 9.68], [0.0, 0.0, 9.68], [0.0, 2.97, 9.68], [0.0, 4.45, 11.77], [0.0, 1.48, 11.77], [2.1, 2.97, 11.77], [2.1, 0.0, 11.77], [2.1, 1.48, 13.87], [2.1, 4.45, 13.87], [0.0, 0.0, 13.87], [0.0, 2.97, 13.87], [0.0, 4.45, 15.97], [0.0, 1.48, 15.97], [2.1, 2.97, 15.97], [2.1, 0.0, 15.97], [2.1, 1.48, 18.07], [2.1, 4.45, 18.07], [0.0, 0.0, 18.07], [0.0, 2.97, 18.07], [1.65, 1.47, 30.82], [3.75, 2.96, 30.82], [3.75, 1.47, 28.7], [1.65, 2.96, 28.7], [1.65, 1.47, 26.58], [3.75, 2.96, 26.58], [3.75, 1.47, 24.45], [1.65, 2.96, 24.45], [1.65, 1.47, 22.33], [3.75, 2.96, 22.33], [3.75, 1.47, 20.21], [1.65, 2.96, 20.21], [1.65, 4.44, 30.82], [3.75, 5.93, 30.82], [3.75, 4.44, 28.7], [1.65, 5.93, 28.7], [1.65, 4.44, 26.58], [3.75, 5.93, 26.58], [3.75, 4.44, 24.45], [1.65, 5.93, 24.45], [1.65, 4.44, 22.33], [3.75, 5.93, 22.33], [3.75, 4.44, 20.21], [1.65, 5.93, 20.21]], "relaxed_positions_A": [[0.0, 4.45, 7.58], [0.0, 1.48, 7.58], [2.1, 2.97, 7.58], [2.1, 0.0, 7.58], [2.1, 1.48, 9.68], [2.1, 4.45, 9.68], [0.0, 0.0, 9.68], [0.0, 2.97, 9.68], [0.0, 4.45, 11.77], [0.0, 1.48, 11.77], [2.1, 2.97, 11.77], [2.1, 0.0, 11.77], [2.1, 1.48, 13.88], [2.1, 4.45, 13.88], [-0.0, -0.0, 13.86], [-0.0, 2.97, 13.86], [-0.0, 4.46, 15.96], [-0.0, 1.47, 15.96], [2.1, 2.97, 15.98], [2.09, -0.0, 15.98], [2.12, 1.43, 18.21], [2.12, 4.5, 18.21], [-0.02, -0.0, 18.02], [0.02, 2.97, 18.0], [1.63, 1.48, 30.9], [3.72, 2.97, 30.9], [3.72, 1.48, 28.78], [1.63, 2.97, 28.78], [1.63, 1.48, 26.66], [3.72, 2.97, 26.66], [3.73, 1.49, 24.54], [1.63, 2.97, 24.54], [1.63, 1.48, 22.41], [3.72, 2.97, 22.42], [3.71, 1.46, 20.26], [1.62, 2.97, 20.34], [1.63, 4.45, 30.9], [3.72, 5.94, 30.9], [3.72, 4.45, 28.78], [1.63, 5.94, 28.78], [1.63, 4.45, 26.66], [3.72, 5.94, 26.66], [3.73, 4.45, 24.54], [1.63, 5.94, 24.54], [1.63, 4.45, 22.41], [3.73, 5.94, 22.43], [3.71, 4.48, 20.26], [1.63, 5.94, 20.33]], "largest_force_eV_per_A": 0.069}, "notes_on_the_results": {"warnings": ["Real FeRh is ferromagnetic only above about 370 K, and an antiferromagnet below that (Barton et al., Sci. Rep. 7, 44397)."]}, "run_times": ["structure search with the learned potential PET-MAD and D3 (48 atoms): 65 s on 16 vCPUs (AMD EPYC).", "r²SCAN+rVV10 relaxation of a slab in our DFT code, 3 runs (24 to 48 atoms): 166 to 860 s each on 16 vCPUs (Intel Xeon).", "r²SCAN+rVV10 single point of a slab in our DFT code, 3 runs (24 to 48 atoms): 32 to 435 s each on 16 vCPUs (Intel Xeon)."]}